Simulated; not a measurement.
{"formula": "Sr3P6O6N8", "space_group": "P-3", "property": "core-level binding energy in X-ray photoemission", "of": {"line": "Sr 3d5/2"}, "method": {"name": "HSE06 without the valence electrons' spin–orbit coupling, with a core electron taken out of one atom in a supercell of 69 atoms, and the valence electrons relaxed (ΔSCF)", "program": "dft", "known_error": "In our tests without moments, this calculation in HSE06 put 15 measured lines of elements past Ti too low by 0.4 to 2.8 eV, so only differences between one element's crystals should be set against measurements."}, "notes": ["The hole leaves the supercell charged. The DFT code adds 0.63 eV for its periodic images, with the electrons' permittivity of 3.3 to 3.6 that it gives in r²SCAN.", "Counted from the valence band's top, an energy tells as much of that top as of the atom's charge, and a spectrum that is counted from the Fermi level would lie higher.", "The sites of Sr are numbered as the structure lists them, and a value without a site is the mean over its atoms.", "The energies are the calculation's own, with no measured line to set their scale. In the supercell, the DFT code's search for a lower state of the electrons was off. Satellites, vibrations and surfaces are left out.", "The remaining notes are on the crystal's structure and ground state.", "The gap in r²SCAN is typically 20 to 30% too narrow, by our tests."], "values": {"binding_energy_from_the_valence_band_top_eV": 131.15, "binding_energy_from_the_valence_band_top_by_site_eV": {"Sr1": 131.15, "Sr2": 131.15}, "counted_from": "the valence band's top"}, "structure": {"cell": {"a": 7.312, "c": 6.031}, "sites": [["Sr", "1a", 0, 0, 0], ["Sr", "2d", "1/3", "2/3", 0.1158], ["P", "6g", 0.176, 0.3982, 0.6104], ["O", "6g", 0.0739, 0.3641, 0.8387], ["N", "2d", "1/3", "2/3", 0.58], ["N", "6g", 0.0275, 0.3302, 0.3942]], "relaxed_in": "r²SCAN", "starting_structure": "a measured one from the Crystallography Open Database"}, "ground_state": {"method": "r²SCAN", "program": "dft", "energy_above_hull_meV_per_atom": 0, "magnetic_order": "none"}, "notes_on_the_results": {"notes": ["The same calculation in plain r²SCAN gives a mean of 133.10 eV. Part of that difference is the core's own, and alike in all of the element's crystals."]}, "run_times": {"this_property": ["HSE06 single point (23 atoms, 3×3×3 k-mesh): 14 s on 16 vCPUs (AMD EPYC).", "r²SCAN DFPT permittivity and Born charges with their ground state (23 atoms, 4×4×4 k-mesh, 4×4×4 k-mesh for the density and further k-points of its own for the field's response): 11 s on 16 vCPUs (AMD EPYC).", "pydefect, image-charge correction: 2 s on 4 vCPUs (Intel Xeon).", "HSE06 ΔSCF core-level binding energy from a ground state and a spin-polarised core-hole run, 2 runs (69 atoms, 9 k-points): 8.1 to 9.7 min each on 16 vCPUs (AMD EPYC).", "r²SCAN single point (23 atoms, 3×3×3 k-mesh): 7 s on 4 vCPUs (AMD EPYC).", "r²SCAN ΔSCF core-level binding energy from a ground state and a spin-polarised core-hole run, 2 runs (69 atoms, 9 k-points): 37 to 84 s each on 16 vCPUs.", "Together these used 5.4 vCPU-hours."]}}